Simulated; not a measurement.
{"formula": "Ca5La", "space_group": "Amm2", "property": "relaxed structure and formation energy", "method": {"name": "r²SCAN", "program": "dft", "known_error": "On alloys and other crystals with few anions or none in our tests, it missed measured formation enthalpies by 0.05 eV per atom and volumes by 1.5% on average. Its competing phases and elements may have used any of our builds. Put on one zero, their energies agreed within 0.13 meV per atom in nine of ten, but about one magnetic run in fifty ended in another state."}, "notes": ["A learned potential took the relaxation's first steps, and DFT finished it. No distortion of lower symmetry was looked for, except any that an order of spins or orbitals brings, so the crystal may be unstable against one.", "The hull is built from a list of measured and predicted phases of these elements, in the same method. Most of those were relaxed by a learned potential and then loosely by DFT, which in a few left the potential's cell as it was.", "The states at the Fermi level are averaged over about 0.1 eV.", "A label such as Ca1 counts that element's sites, in the structure's order.", "The formation energy is relative to fcc Ca and double hcp La.", "r²SCAN can give a metal moments that are too large, or that the real one lacks, and can choose the wrong order."], "caution": "Some of these results are doubtful; see the notes after them.", "structure": {"cell": {"a": 6.39, "b": 3.874, "c": 20.517}, "sites": [["Ca", "2a", 0, 0, 0], ["Ca", "2a", 0, 0, 0.3313], ["Ca", "2a", 0, 0, 0.6649], ["Ca", "2b", 0.5, 0, 0.4423], ["Ca", "2b", 0.5, 0, 0.7736], ["La", "2b", 0.5, 0, 0.1095]], "relaxed_in": "r²SCAN", "before_relaxation": {"source": "a calculated one from the Alexandria database", "space_group": "Amm2", "cell": {"a": 6.368, "b": 3.822, "c": 20.238}, "sites": [["Ca", "2a", 0, 0, 0], ["Ca", "2a", 0, 0, 0.331], ["Ca", "2a", 0, 0, 0.6635], ["Ca", "2b", 0.5, 0, 0.4416], ["Ca", "2b", 0.5, 0, 0.7725], ["La", "2b", 0.5, 0, 0.1069]]}}, "values": {"formation_energy_eV_per_atom": 0.022, "energy_above_hull_meV_per_atom": 22, "cohesive_energy_eV_per_atom": 2.37, "band_gap_eV": 0.0, "states_at_fermi_level_per_eV_per_atom": 0.77, "unenhanced_sommerfeld_coefficient_mJ_per_K2_per_mol_of_atoms": 1.82, "density_g_per_cm3": 2.22, "volume_Å3_per_atom": 42.33, "magnetic_order": "ferromagnetic", "kind_of_order_is_decided_in_this_method": true, "net_moment_μB_per_formula_unit": 0.84, "dimensions_of_bonding": 3, "is_polar": true, "nearest_neighbours_Å": {"Ca–Ca": 3.87, "La–La": 3.87}, "neighbours": {"Ca1": "10 Ca at 3.87 to 3.97 Å and 2 La at 3.91 Å [anticuboctahedron]", "Ca2": "12 Ca at 3.87 to 3.97 Å [anticuboctahedron]", "Ca3": "8 Ca (2 at 3.87, 4 at 3.90 and 2 at 3.93 Å) and 4 La at 3.91 Å [anticuboctahedron]", "Ca4": "10 Ca (2 at 3.87, 6 at 3.92 and 2 at 3.97 Å) and 2 La at 3.94 Å [anticuboctahedron]", "Ca5": "10 Ca at 3.87 to 3.97 Å and 2 La at 3.88 Å [anticuboctahedron]", "La": "2 La at 3.87 Å and 10 Ca (2 at 3.88, 6 at 3.91 and 2 at 3.94 Å) [anticuboctahedron]"}, "lowest_mixture_of_other_formulas": [{"formula": "Ca", "share_of_atoms": 0.833}, {"formula": "La", "share_of_atoms": 0.167}], "energy_above_that_mixture_meV_per_atom": 22}, "notes_on_the_results": {"notes": ["Another structure of this formula, one from Alexandria in space group P-6m2, lies 17 meV per atom below the crystal. That structure has a formation energy of 0.006 eV per atom and 42.4 Å³ per atom, and is listed with 6 atoms in its primitive cell. On its own mesh of k-points, that structure's gap is zero in r²SCAN."]}, "run_times": {"relaxation_and_ground_state": ["The learned potential PET-MAD, first guess at the structure, which DFT may not use (6 atoms): 8 s on 4 vCPUs (AMD EPYC).", "r²SCAN single point, 5 runs (6 atoms): from 19 s (160 k-points, light settings) to 81 s (240 k-points, spin-polarised, light settings) on 4 vCPUs (Intel Xeon), summing to 4.3 min.", "r²SCAN single point, 6 runs (spin-polarised, light settings): from 12 s (12 atoms, 80 k-points) to 2.0 min (24 atoms, 60 k-points) on 16 vCPUs, summing to 5.2 min.", "r²SCAN relaxation, 4 runs (spin-polarised): from 44 s (6 atoms, 360 k-points, 3 steps) to 97 s (6 atoms, 144 k-points, 5 steps) on 16 vCPUs, summing to 4.8 min.", "r²SCAN single point with band energies (6 atoms, 360 k-points, bands at 186 k-points, spin-polarised): 69 s on 16 vCPUs (Intel Xeon).", "Together these used 3.3 vCPU-hours."]}}